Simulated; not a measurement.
{"formula": "Zr2Pd9In", "space_group": "I4mm", "property": "orbital make-up of the electronic states", "method": {"name": "r²SCAN, with Löwdin's projections of the states", "program": "our DFT code", "known_error": "In our tests on 61 crystals, our DFT code and VASP agreed within 0.05 eV on a centre and 1 point on a share nine times in ten, but another choice of orbitals often changes a share by 10 to 60% of itself, and typically moves a centre by 0.1 eV, or by 0.3 for an early metal's d and 0.7 for a metal's p."}, "notes": ["Our DFT code projects the states on free atoms' orbitals, made orthogonal by Löwdin's method, and our own script averages over energy, so counts and shares are approximate.", "A shell's centre is the mean energy of the middle 80% of its filled states, over all its element's atoms, and its marks are the means around their 10% and 90% points. Its count includes its share of the bonds, so a formally empty shell has one too.", "Energies are from the Fermi level, and states are counted down to −12 eV, or −17 for Zr 4d, In 5s and In 5p. A shell may have gaps between its marks, so its centre is a mean and needn't be a level. Weight in a distant band can pull a mark far out, and the centre too.", "Densities of states are of both spins, and are converged to about 5%, except beside narrow peaks and in dips. Those at the Fermi level are averaged over about 0.1 eV, so beside a steep edge they take in its tail.", "The rest of the states lies in shells that aren't named, such as most elements' outer s, or in no orbital, as between the atoms. Most metals' empty p shells aren't projected on, so their neighbours' counts and shares take in part of that weight.", "These states are calculated without spin–orbit coupling, which would split In 5p."], "structure": {"cell": {"a": 4.015, "c": 23.887}, "sites": [["Zr", "2a", 0, 0, 0], ["Zr", "2a", 0, 0, 0.1698], ["Pd", "2a", 0, 0, 0.3377], ["Pd", "2a", 0, 0, 0.5026], ["Pd", "2a", 0, 0, 0.6679], ["Pd", "4b", 0, 0.5, 0.0853], ["Pd", "4b", 0, 0.5, 0.2501], ["Pd", "4b", 0, 0.5, 0.4203], ["In", "2a", 0, 0, 0.8329]], "relaxed_in": "r²SCAN", "starting_structure": "a calculated one, made by putting other elements into a structure from the Materials Project or the Crystallography Open Database and relaxing it with the learned potential PET-OMat"}, "values": {"filled_shells": {"Zr 4d": {"electrons_per_atom": 2.7, "centre_eV": -3.27, "lower_mark_eV": -5.2, "upper_mark_eV": -0.7}, "Pd 4d": {"electrons_per_atom": 9.3, "centre_eV": -3.12, "lower_mark_eV": -4.9, "upper_mark_eV": -1.3}, "In 5s": {"electrons_per_atom": 1.2, "centre_eV": -5.94, "lower_mark_eV": -8.0, "upper_mark_eV": -0.9}, "In 5p": {"electrons_per_atom": 2.0, "centre_eV": -3.67, "lower_mark_eV": -5.7, "upper_mark_eV": -0.8}}, "states_at_the_fermi_level_per_eV_per_atom": 0.4, "mean_states_per_eV_per_atom_in_ranges_from_the_fermi_level": {"−1.5 to 0 eV": 0.75, "−0.3 to 0 eV": 0.36, "0 to 0.3 eV": 0.41, "0 to 1.5 eV": 0.44}, "shares_at_the_fermi_level_percent": {"Pd 4d": 36, "Zr 4d": 24, "In 5p": 11, "In 5s": 1, "the rest": 27}, "states_at_the_fermi_level_per_eV_per_atom_of_its_element": {"Zr 4d": 0.57, "Pd 4d": 0.19, "In 5s": 0.071, "In 5p": 0.54}}, "ground_state": {"method": "r²SCAN", "program": "our DFT code", "energy_above_hull_meV_per_atom": 39, "magnetic_order": "none"}, "notes_on_the_results": {"notes": ["Within 1.5 eV of the Fermi level the density of states, per eV and atom and averaged over about 0.1 eV, is highest (1.39) at +1.35 eV. Within 1.5 eV of the Fermi level it is lowest (0.098) at +0.80 eV.", "The remaining notes are on the crystal's structure and ground state.", "The crystal lies 39 meV per atom above another structure of this formula, one from Alexandria in space group P4/mmm."]}, "run_times": {"this_property": ["Our DFT code, r²SCAN single point with density of states (12 atoms, 9×9×9 k-mesh, 17×17×17 k-mesh for the density of states): 69 s on 16 vCPUs (AMD EPYC)."]}}